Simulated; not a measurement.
{"material": "amorphous SiO₂/largely crystalline HfO₂ with an oxide layer of 50% Sc and 50% V", "family": "dipole layers between amorphous silica and largely crystalline hafnia", "design": {"dopant": "Sc", "codopant": "V", "share": 50}, "added_cations_1e14_per_cm2": {"Sc": 3.63, "V": 3.63}, "method": "Learned potentials made this structure. NEP89 quenched the two films, and PET-MAD relaxed them, and then, with every mass set to 25 u, melted the middle of the stack at 5000 K, held it at 3200 K for 4.5 ps, cooled it to 1400 K in 9 ps and then to 100 K, and relaxed it. r²SCAN at 500 eV (PAW, Γ point, dipole correction) then relaxed it for up to 12 steps, towards 0.12 eV/Å. Atoms tagged 0 stayed where the potentials put them, and those tagged 2 moved as one body. The undoped stacks' and crystalline oxides' values were calculated beforehand in the DFT code, with the same PAW files. A threshold shift is the vacuum step of a blank, which is the same stack with a layer of HfO₂, less this stack's.", "check_against_measurements": "This method missed its check: for six elements, differences between mean shifts were 0.32 V off, where 0.25 was allowed and predicting no change gives 0.44. That supports a large change's direction, and not its size. The other quantities are unchecked. Measured with Sc alone, in other stacks: −0.05 V for a whole film of its oxide, with fixed charge taken out (Adachi et al., ECS Transactions 11(4), 157, 2007). No measured shift was compared for V.", "limits": "There is no silicon channel, gate metal or fixed charge, and the layer was put at the interface by hand. The potentials have no explicit long-range electrostatics. PET-MAD's energies favour large dipoles more than r²SCAN's do, so it probably exaggerates differences between layers. The slab's free faces can set its gap. The melt's height is fixed by an assumed volume for each oxide, which the added thickness mostly repeats.", "note": "This is one small glass. Its step scatters from glass to glass by 0.6 to 1.2 V, depending on the layer, so only the mean of many is a prediction. A state's shares are as the DFT code divides it among the atoms, and another division would give other shares.", "zero_of_the_shifts": "The blank only adds HfO₂ to HfO₂, which should shift nothing, yet its vacuum step lies 0.26 ± 0.05 V from that of the stack with no layer, for an unknown cause. So the zero of these shifts is unsure by about that much, and those from the blank were mostly more negative than the measured ones. This layer's mean shift is negative from the blank and positive from the stack with no layer, so the calculation doesn't show which way it moves a threshold.", "threshold_shift_of_all_cells_V": {"mean": -0.174, "standard_error": 0.071, "cells": 126, "mean_from_the_stack_with_no_layer": 0.092}, "r2SCAN": {"vacuum_step_hafnia_less_silica_eV": -0.969, "slab_gap_eV": 2.533, "highest_filled_state_shares": {"Si": 0.0, "O": 0.95, "Hf": 0.05, "Sc": 0.0, "V": 0.0}, "lowest_empty_state_shares": {"Si": 0.01, "O": 0.26, "Hf": 0.02, "Sc": 0.01, "V": 0.71}, "threshold_shift_V": -0.298, "largest_force_left_eV_per_angstrom": 0.104, "dopants": {"Sc": {"effective_coordination_number": 4.63, "oxygen_bond_angstrom": 2.071, "share_of_its_oxygens_on_Si": 0.42, "share_of_its_oxygens_on_Hf": 0.58}, "V": {"effective_coordination_number": 3.86, "oxygen_bond_angstrom": 1.709, "share_of_its_oxygens_on_Si": 0.2, "share_of_its_oxygens_on_Hf": 0.67}}, "Si_O_Si_bridges": 43, "oxygens_on_one_Si": 10, "O_O_bonds": 0}, "structure_from_the_learned_potentials": {"cell_angstrom": [10.5, 10.5, 29.0], "elements": "Si O Si O O O O O O Si O O Si O O O Si O O O Si O O O Si O O O O O Si O Si Si Si Si Si Si O O O O O Si Si O O O Si O O Si O Si Si O O Si O Si O O O O Si O O O O O Si O O O O Hf O O O O Hf O O Hf O Hf Hf O O O O O Hf O Hf O Hf O Hf Hf Hf O Hf O Hf O Hf O Hf O O Hf O O Hf O Hf O O O O O O Hf Hf Hf Hf O O O O Hf O O O O O O O O O Hf O O O O Sc O O O O V O O O O O O Sc Sc O O V V O O V Sc", "tags": "110101100111101110000000111110101111000111001001001010011001101110010001122221121222121211112112111212122211222112112211121112211222222211112212111111111111111111111111", "positions_angstrom": [[7.006, 9.713, 13.05], [8.05, 0.138, 12.204], [9.562, 9.841, 6.327], [0.22, 7.788, 12.017], [8.583, 8.67, 5.719], [9.528, 3.076, 11.305], [1.012, 1.193, 11.592], [3.155, 3.699, 7.882], [9.185, 4.072, 5.622], [2.883, 3.21, 12.749], [2.713, 0.08, 9.94], [0.938, 8.86, 14.429], [7.52, 7.882, 9.562], [2.905, 9.26, 7.615], [4.019, 8.337, 9.601], [6.972, 3.219, 10.389], [2.656, 9.122, 9.211], [1.441, 1.63, 7.318], [7.373, 2.01, 5.802], [2.531, 6.176, 7.332], [7.741, 3.559, 6.253], [5.068, 5.57, 7.612], [2.299, 7.861, 5.391], [6.284, 1.317, 8.073], [2.54, 0.585, 11.483], [1.152, 2.917, 9.58], [9.878, 9.832, 10.483], [3.925, 4.394, 12.886], [7.308, 9.377, 10.118], [8.574, 0.166, 7.344], [4.315, 8.87, 12.657], [7.752, 3.458, 7.909], [4.642, 7.021, 10.268], [7.276, 2.335, 9.03], [7.991, 3.579, 11.651], [8.399, 10.46, 10.622], [7.122, 0.737, 6.817], [2.515, 6.272, 5.714], [0.587, 4.054, 7.337], [2.962, 9.745, 12.362], [5.574, 9.767, 12.221], [3.789, 5.724, 9.728], [2.121, 0.061, 5.414], [1.067, 1.28, 5.749], [0.63, 7.459, 13.564], [4.037, 5.784, 5.237], [10.129, 0.573, 5.414], [1.291, 8.305, 9.655], [3.575, 5.255, 8.166], [0.416, 9.106, 6.839], [7.48, 2.832, 13.081], [7.108, 8.424, 6.418], [0.591, 4.682, 15.529], [5.492, 5.781, 6.051], [1.964, 9.177, 6.289], [4.292, 7.33, 11.868], [6.264, 6.965, 10.103], [1.657, 3.068, 8.054], [7.347, 8.009, 7.977], [0.598, 2.718, 11.102], [9.073, 7.44, 9.943], [6.373, 9.893, 6.258], [8.368, 4.683, 15.031], [1.501, 3.713, 12.013], [10.385, 8.295, 10.516], [0.985, 2.749, 5.04], [1.237, 5.369, 5.166], [8.328, 1.283, 9.709], [6.233, 7.219, 5.785], [6.572, 4.59, 5.725], [0.334, 4.105, 5.737], [2.001, 6.628, 13.711], [0.805, 9.548, 19.983], [2.377, 8.192, 22.14], [0.614, 3.258, 23.955], [4.126, 7.078, 22.427], [5.872, 5.672, 21.941], [0.68, 1.605, 20.268], [6.514, 4.563, 17.573], [7.63, 0.451, 23.892], [5.832, 0.45, 19.816], [4.122, 3.262, 23.953], [0.62, 0.449, 23.898], [4.12, 1.827, 22.428], [9.449, 4.252, 17.875], [0.626, 7.075, 22.433], [9.346, 5.382, 19.845], [7.618, 3.261, 23.951], [7.737, 6.802, 20.294], [9.357, 1.703, 18.4], [7.177, 9.523, 19.708], [4.316, 4.286, 19.706], [9.368, 4.411, 23.528], [0.523, 6.794, 20.287], [5.958, 5.46, 19.9], [2.364, 0.415, 21.943], [7.594, 8.086, 18.355], [4.06, 9.654, 19.325], [7.703, 2.834, 18.308], [2.368, 4.41, 23.528], [2.368, 0.282, 19.869], [5.87, 2.943, 22.133], [0.436, 8.108, 18.664], [4.118, 5.702, 23.894], [0.616, 1.825, 22.426], [4.132, 8.51, 23.955], [9.525, 5.955, 16.336], [0.549, 4.296, 20.048], [5.871, 4.412, 23.522], [7.626, 8.511, 23.953], [5.876, 8.195, 22.131], [4.234, 7.92, 18.235], [7.631, 4.201, 19.868], [9.369, 5.671, 21.947], [2.383, 5.541, 19.791], [9.279, 9.263, 18.372], [9.379, 9.663, 23.524], [9.38, 8.193, 22.14], [4.4, 3.516, 16.407], [4.077, 1.59, 20.314], [3.266, 8.405, 16.377], [0.631, 8.508, 23.96], [5.938, 6.908, 18.606], [3.934, 2.865, 18.34], [0.617, 2.84, 18.589], [7.621, 1.827, 22.422], [5.879, 9.66, 23.523], [1.223, 9.676, 17.264], [7.954, 5.134, 12.037], [5.873, 0.418, 21.941], [7.617, 5.703, 23.9], [7.626, 7.078, 22.427], [4.123, 0.451, 23.896], [2.367, 2.939, 22.143], [9.374, 0.418, 21.936], [2.362, 5.667, 21.945], [0.632, 7.266, 16.607], [7.559, 1.572, 20.226], [4.125, 6.765, 20.297], [5.785, 5.696, 14.753], [0.62, 5.7, 23.905], [2.377, 9.66, 23.528], [5.948, 8.908, 17.267], [9.368, 2.945, 22.135], [5.827, 1.867, 18.312], [9.825, 6.717, 14.246], [9.291, 0.229, 19.798], [9.332, 6.726, 18.295], [6.805, 10.139, 14.582], [2.336, 7.171, 18.58], [2.396, 1.575, 18.339], [1.624, 8.616, 16.054], [2.345, 2.732, 14.243], [7.896, 7.247, 16.216], [4.542, 8.227, 14.12], [9.879, 2.507, 14.32], [7.666, 2.381, 16.087], [0.838, 2.283, 16.541], [3.897, 6.182, 13.666], [7.886, 6.253, 13.617], [7.352, 8.101, 13.222], [2.273, 4.144, 18.271], [5.341, 4.946, 16.332], [0.868, 3.096, 15.13], [3.441, 1.864, 11.966], [4.31, 6.094, 16.926], [8.249, 3.002, 14.662], [6.273, 8.432, 15.383]]}, "structure_after_r2SCAN": {"cell_angstrom": [10.5, 10.5, 29.0], "elements": "Si O Si O O O O O O Si O O Si O O O Si O O O Si O O O Si O O O O O Si O Si Si Si Si Si Si O O O O O Si Si O O O Si O O Si O Si Si O O Si O Si O O O O Si O O O O O Si O O O O Hf O O O O Hf O O Hf O Hf Hf O O O O O Hf O Hf O Hf O Hf Hf Hf O Hf O Hf O Hf O Hf O O Hf O O Hf O Hf O O O O O O Hf Hf Hf Hf O O O O Hf O O O O O O O O O Hf O O O O Sc O O O O V O O O O O O Sc Sc O O V V O O V Sc", "tags": "110101100111101110000000111110101111000111001001001010011001101110010001122221121222121211112112111212122211222112112211121112211222222211112212111111111111111111111111", "positions_angstrom": [[7.007, 9.752, 12.937], [8.1, 0.15, 12.129], [9.562, 9.841, 6.327], [0.229, 7.791, 11.921], [8.583, 8.67, 5.719], [9.491, 3.127, 11.229], [0.965, 1.234, 11.57], [3.155, 3.699, 7.882], [9.185, 4.072, 5.622], [2.87, 3.271, 12.668], [2.652, 0.098, 9.895], [0.934, 8.896, 14.281], [7.526, 7.869, 9.551], [2.905, 9.26, 7.615], [4.05, 8.388, 9.569], [6.923, 3.19, 10.358], [2.658, 9.13, 9.197], [1.441, 1.63, 7.318], [7.373, 2.01, 5.802], [2.531, 6.176, 7.332], [7.741, 3.559, 6.253], [5.068, 5.57, 7.612], [2.299, 7.861, 5.391], [6.284, 1.317, 8.073], [2.495, 0.644, 11.424], [1.159, 2.936, 9.575], [9.91, 9.822, 10.36], [3.898, 4.47, 12.793], [7.338, 9.371, 10.094], [8.574, 0.166, 7.344], [4.305, 8.953, 12.576], [7.752, 3.458, 7.909], [4.641, 7.057, 10.237], [7.272, 2.328, 9.014], [7.951, 3.601, 11.588], [8.441, 10.461, 10.551], [7.122, 0.737, 6.817], [2.515, 6.272, 5.714], [0.587, 4.054, 7.337], [2.95, 9.822, 12.304], [5.564, 9.84, 12.12], [3.778, 5.759, 9.716], [2.121, 0.061, 5.414], [1.067, 1.28, 5.749], [0.618, 7.471, 13.461], [4.037, 5.784, 5.237], [10.129, 0.573, 5.414], [1.316, 8.266, 9.592], [3.575, 5.255, 8.166], [0.416, 9.106, 6.839], [7.442, 2.832, 12.997], [7.108, 8.424, 6.418], [0.589, 4.738, 15.392], [5.492, 5.781, 6.051], [1.964, 9.177, 6.289], [4.269, 7.4, 11.814], [6.26, 6.966, 10.087], [1.657, 3.068, 8.054], [7.347, 8.009, 7.977], [0.561, 2.76, 11.078], [9.081, 7.419, 9.889], [6.373, 9.893, 6.258], [8.339, 4.714, 14.906], [1.446, 3.762, 11.998], [10.4, 8.28, 10.427], [0.985, 2.749, 5.04], [1.237, 5.369, 5.166], [8.358, 1.293, 9.657], [6.233, 7.219, 5.785], [6.572, 4.59, 5.725], [0.334, 4.105, 5.737], [1.981, 6.635, 13.625], [0.801, 9.644, 19.797], [2.36, 8.294, 21.959], [0.597, 3.36, 23.774], [4.109, 7.18, 22.246], [5.854, 5.773, 21.76], [0.677, 1.703, 20.092], [6.506, 4.644, 17.428], [7.613, 0.553, 23.711], [5.808, 0.54, 19.643], [4.105, 3.364, 23.773], [0.603, 0.551, 23.717], [4.102, 1.929, 22.248], [9.426, 4.331, 17.725], [0.609, 7.177, 22.253], [9.332, 5.474, 19.678], [7.6, 3.363, 23.77], [7.721, 6.899, 20.111], [9.354, 1.786, 18.248], [7.141, 9.613, 19.523], [4.3, 4.392, 19.528], [9.351, 4.513, 23.348], [0.497, 6.895, 20.115], [5.954, 5.542, 19.729], [2.347, 0.516, 21.763], [7.576, 8.171, 18.192], [4.046, 9.752, 19.153], [7.692, 2.904, 18.168], [2.35, 4.512, 23.348], [2.357, 0.38, 19.694], [5.852, 3.044, 21.953], [0.422, 8.191, 18.498], [4.101, 5.804, 23.714], [0.598, 1.926, 22.246], [4.115, 8.612, 23.774], [9.516, 6.022, 16.189], [0.544, 4.398, 19.869], [5.854, 4.514, 23.342], [7.608, 8.613, 23.772], [5.859, 8.296, 21.951], [4.228, 8.002, 18.091], [7.618, 4.293, 19.717], [9.352, 5.773, 21.767], [2.376, 5.623, 19.61], [9.261, 9.341, 18.217], [9.362, 9.765, 23.343], [9.362, 8.294, 21.959], [4.418, 3.594, 16.225], [4.06, 1.699, 20.127], [3.255, 8.459, 16.234], [0.613, 8.609, 23.78], [5.933, 6.975, 18.423], [3.925, 2.957, 18.166], [0.61, 2.93, 18.422], [7.604, 1.929, 22.242], [5.861, 9.762, 23.343], [1.214, 9.764, 17.102], [7.9, 5.155, 11.954], [5.856, 0.52, 21.76], [7.6, 5.805, 23.72], [7.608, 7.18, 22.247], [4.105, 0.553, 23.716], [2.35, 3.041, 21.962], [9.357, 0.519, 21.756], [2.345, 5.768, 21.764], [0.627, 7.343, 16.456], [7.541, 1.663, 20.044], [4.119, 6.872, 20.109], [5.793, 5.803, 14.606], [0.603, 5.802, 23.724], [2.36, 9.762, 23.348], [5.924, 8.987, 17.116], [9.351, 3.047, 21.954], [5.811, 1.956, 18.139], [9.794, 6.759, 14.128], [9.294, 0.314, 19.626], [9.319, 6.812, 18.123], [6.807, 10.178, 14.466], [2.321, 7.246, 18.419], [2.396, 1.668, 18.159], [1.622, 8.693, 15.904], [2.382, 2.75, 14.163], [7.87, 7.287, 16.044], [4.517, 8.312, 14.031], [9.888, 2.603, 14.15], [7.676, 2.401, 15.966], [0.795, 2.327, 16.389], [3.889, 6.257, 13.593], [7.834, 6.295, 13.523], [7.307, 8.136, 13.074], [2.266, 4.235, 18.086], [5.35, 5.022, 16.18], [0.874, 3.155, 14.988], [3.401, 1.942, 11.834], [4.294, 6.156, 16.763], [8.253, 3.032, 14.547], [6.251, 8.475, 15.249]]}, "run_times": ["melt and quench of 2 cells with the learned potential PET-MAD, 64 runs (168 atoms): 1,994 to 5,073 s each on 4 vCPUs (AMD EPYC, Intel Xeon).", "r²SCAN relaxation, 128 runs (168 atoms): 128 to 999 s each on 16 vCPUs (AMD EPYC, Intel Xeon).", "HSE06 single point, 4 runs (168 atoms): 721 to 1,553 s each on 16 vCPUs (AMD EPYC, Intel Xeon)."]}